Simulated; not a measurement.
{"formula": "CuCrP2Se6", "space_group": "C2", "property": "phonon spectrum", "method": {"name": "harmonic phonons by finite displacements in r²SCAN+rVV10", "program": "The DFT code for the forces and phonopy 4.13 for the interpolation, with our own scripts for the force constants and sums", "known_error": "In our tests of r²SCAN on magnetic insulators, mostly with a U, the highest optical frequency at Γ, without any longitudinal shift, was typically 1% from the measured one and at worst 35% (17 crystals), and the entropy, which lacks the spins' part, up to 22% too low (4)."}, "notes": ["The force constants are from frozen waves at 6 distinct wavevectors, on a superlattice that is at least 12 Å across.", "The LO–TO splitting is from Born charges and ε∞ found by perturbation theory with PBEsol+U, on the crystal as relaxed in PBEsol+U, with a U of 2.8 eV on Cr, so the longitudinal modes and the highest frequency are less sure than the rest.", "The sums over the modes are given whether or not the crystal survives to each temperature, and leave out anharmonicity, thermal expansion and the spins' part.", "An instability between the calculated wavevectors could be missed, as could a weak one to a uniform strain.", "The Debye temperature is that of a Debye spectrum with the same mean frequency, and can lie far from the usual one, which rests on the sound waves.", "The dispersion's lines are in the reciprocal axes of the conventional cell, and run from Γ up to the wave that doubles the primitive cell. A point with * is interpolated, which is least sure for the lowest branches, and can make a real mode imaginary. At ζ = 0 the longitudinal modes have their shift for that direction.", "Wavevectors q are in the reciprocal axes of the conventional cell. After ≡ comes the shortest equivalent one.", "The remaining notes are on the crystal's structure and ground state.", "Without a U, the gap in r²SCAN+rVV10 of a compound with moments on an open d shell can be several times too narrow.", "r²SCAN+rVV10 can choose the wrong magnetic order, or give one to a crystal that really has none."], "caution": "Some of these results are doubtful; see the notes after them.", "values": {"has_imaginary_modes": false, "highest_frequency_cm-1": 492, "optical_frequencies_at_gamma_cm-1": [21, 30, 32, 72, 76, 95, 116, 116, 126, 132, 134, 134, 144, 145, 158, 168, 169, 212, 242, 243, 251, 304, 432, 433, 434, 435, 490], "frequencies_at_zone_boundary_cm-1": {"q = (1, 0, 0) ≡ (0, 1, 0)": [14, 21, 41, 49, 65, 77, 77, 95, 103, 105, 111, 112, 116, 128, 141, 144, 151, 158, 159, 162, 213, 241, 248, 253, 298, 434, 444, 445, 448, 492], "q = (0, 0, 1/2)": [18, 19, 24, 31, 34, 48, 70, 75, 96, 116, 117, 121, 133, 133, 135, 144, 146, 153, 168, 169, 212, 242, 243, 252, 305, 432, 432, 434, 435, 491], "q = (1, 0, 1/2) ≡ (0, 1, 1/2)": [20, 24, 36, 59, 65, 76, 77, 92, 103, 108, 108, 112, 112, 127, 141, 141, 154, 156, 163, 163, 213, 241, 246, 253, 300, 438, 442, 443, 450, 491], "q = (1/2, 1/2, 0)": [20, 25, 36, 50, 65, 74, 87, 95, 102, 105, 110, 111, 113, 127, 141, 144, 151, 157, 161, 164, 212, 240, 248, 253, 299, 435, 442, 445, 451, 491], "q = (1/2, 1/2, 1/2)": [20, 25, 35, 51, 65, 75, 82, 95, 102, 104, 109, 110, 114, 129, 141, 142, 152, 158, 161, 162, 214, 242, 246, 253, 300, 438, 443, 444, 447, 492]}, "dispersion_cm-1": {"(ζ, 0, 0)": {"ζ = 0": [0, 0, 0, 30, 32, 34, 72, 76, 95, 116, 116, 126, 132, 134, 135, 145, 146, 158, 168, 169, 212, 243, 243, 251, 304, 433, 434, 435, 435, 490], "ζ = 1/2*": [22, 27, 35, 47, 68, 78, 82, 93, 99, 104, 107, 111, 122, 126, 135, 146, 150, 159, 161, 168, 212, 241, 246, 253, 299, 436, 442, 445, 449, 491], "ζ = 1": [14, 21, 41, 49, 65, 77, 77, 95, 103, 105, 111, 112, 116, 128, 141, 144, 151, 158, 159, 162, 213, 241, 248, 253, 298, 434, 444, 445, 448, 492]}, "(0, ζ, 0)": {"ζ = 0": [0, 0, 0, 21, 32, 42, 72, 76, 95, 116, 116, 126, 132, 134, 134, 144, 147, 158, 168, 169, 212, 242, 244, 251, 304, 432, 434, 435, 436, 490], "ζ = 1/2*": [7, 23, 40, 41, 49, 67, 78, 81, 93, 107, 107, 123, 130, 132, 139, 141, 144, 157, 161, 168, 214, 242, 246, 253, 301, 434, 438, 440, 442, 491], "ζ = 1": [14, 21, 41, 49, 65, 77, 77, 95, 103, 105, 111, 112, 116, 128, 141, 144, 151, 158, 159, 162, 213, 241, 248, 253, 298, 434, 444, 445, 448, 492]}, "(0, 0, ζ)": {"ζ = 0": [0, 0, 0, 21, 30, 36, 72, 76, 95, 116, 116, 126, 133, 134, 134, 144, 145, 158, 168, 169, 212, 242, 243, 251, 304, 432, 433, 434, 435, 490], "ζ = 1/4*": [14, 14, 22, 28, 31, 39, 71, 75, 95, 116, 117, 124, 133, 133, 134, 144, 145, 155, 168, 168, 212, 242, 242, 252, 305, 432, 432, 435, 435, 491], "ζ = 1/2": [18, 19, 24, 31, 34, 48, 70, 75, 96, 116, 117, 121, 133, 133, 135, 144, 146, 153, 168, 169, 212, 242, 243, 252, 305, 432, 432, 434, 435, 491]}}, "density_of_states": {"bin_width_cm-1": 25, "percent_of_modes": [5, 8, 7, 10, 12, 13, 11, 0, 3, 7, 3, 2, 2, 0, 0, 0, 0, 13, 0, 3]}, "mean_frequency_cm-1": 184, "mean_frequency_by_element_cm-1": {"Cu": 33, "Cr": 216, "P": 372, "Se": 141}, "debye_temperature_of_the_mean_frequency_K": 353, "widest_gap_cm-1": 127, "branch_groups": [{"branches": 20, "range_cm-1": [0, 169], "kinetic_energy_percent": {"Se": 76, "Cu": 15}}, {"branches": 1, "range_cm-1": [210, 215], "kinetic_energy_percent": {"Se": 97}}, {"branches": 3, "range_cm-1": [240, 255], "kinetic_energy_percent": {"Cr": 73, "Se": 25}}, {"branches": 1, "range_cm-1": [298, 305], "kinetic_energy_percent": {"P": 49, "Se": 42}}, {"branches": 4, "range_cm-1": [432, 451], "kinetic_energy_percent": {"P": 83, "Se": 16}}, {"branches": 1, "range_cm-1": [490, 492], "kinetic_energy_percent": {"P": 97}}], "zero_point_energy_meV_per_atom": 34.3, "vibrational_free_energy_meV_per_atom": {"50 K": 33, "100 K": 27, "200 K": 4, "298 K": -29, "600 K": -172, "1000 K": -421}, "vibrational_entropy_J_per_K_mol_atoms": {"50 K": 6.7, "100 K": 15.2, "200 K": 27.9, "298 K": 36.7, "600 K": 53.2, "1000 K": 65.8}, "isochoric_heat_capacity_J_per_K_mol_atoms": {"50 K": 9.0, "100 K": 15.5, "200 K": 20.8, "298 K": 22.8, "600 K": 24.3, "1000 K": 24.7}, "isochoric_specific_heat_at_298_K_J_per_g_K": 0.35, "mean_on_site_force_constant_N_per_m": {"Cu": 7, "Cr": 158, "P": 287, "Se": 124}, "rms_displacement_along_one_axis_at_298_K_Å": {"Cu": 0.407, "Cr": 0.1, "P": 0.102, "Se": 0.118}, "rms_displacement_along_one_axis_at_0_K_Å": {"Cu": 0.098, "Cr": 0.044, "P": 0.047, "Se": 0.045}, "rms_displacement_by_axis_at_298_K_Å": {"Cu": {"a": 0.424, "b": 0.347, "c": 0.45}, "Cr": {"a": 0.088, "b": 0.088, "c": 0.117}, "P": {"a": 0.089, "b": 0.093, "c": 0.12}, "Se": {"a": 0.107, "b": 0.107, "c": 0.133}}}, "structure": {"cell": {"a": 6.205, "b": 10.751, "c": 6.946, "beta": 106.89}, "sites": [["Cu", "2a", 0, 0, 0], ["Cr", "2a", 0, 0.6597, 0], ["P", "4c", 0.0536, 0.3269, 0.1654], ["Se", "4c", 0.2347, 0.8205, 0.2441], ["Se", "4c", 0.2422, 0.502, 0.246], ["Se", "4c", 0.2383, 0.658, 0.7549]], "relaxed_in": "r²SCAN+rVV10", "starting_structure": "a calculated one from the Materials Project"}, "ground_state": {"method": "r²SCAN+rVV10", "program": "dft", "energy_above_hull_meV_per_atom": 0, "magnetic_order": "ferromagnetic", "kind_of_order_is_decided_in_this_method": false}, "notes_on_the_results": {"notes": ["At 298 K the displacement of Cu is too large for harmonic theory to hold.", "The optical frequencies at Γ are without the shift of the longitudinal modes, which takes none above the highest.", "The zone's boundary is listed only where a wave doubles the cell. The softest mode there has 70% of its kinetic energy on Cu and 28% on Se. Cu moves furthest.", "The displacements are rough, since they rest on long waves that slide layers, chains or molecules past one another.", "The forces are those of its calculated ferromagnetic order at 0 K.", "The remaining notes are on the crystal's structure and ground state.", "The magnetic order is undecided, since the lowest states are too close to rank with confidence.", "The gap depends on the order: in r²SCAN+rVV10 and on the same k-points, another state, with opposed spins and no net moment, has a gap that is 0.18 eV wider."]}, "run_times": {"this_property": ["r²SCAN+rVV10 single point, 143 runs (spin-polarised): from 37 s (10 atoms, 256 k-points) to 3.0 min (20 atoms, 128 k-points) on 16 vCPUs, summing to 3.5 h.", "PBEsol+U single point, 13 runs (10 atoms, spin-polarised): from 9 s (3×3×3 k-mesh, light settings) to 46 s (192 k-points) on 4 vCPUs (AMD EPYC), summing to 4.3 min.", "PBEsol+U search for the lowest filling of the orbitals, 2 runs (10 atoms, 18 k-points, spin-polarised, light settings): 12 to 14 s each on 4 vCPUs (AMD EPYC).", "PBEsol+U relaxation, 2 runs (10 atoms, spin-polarised): 19 s (180 k-points, 2 steps) and 28 s (100 k-points, 8 steps) on 16 vCPUs (AMD EPYC).", "PBEsol+U single point with band energies, 3 runs (10 atoms, 180 k-points, spin-polarised): from 23 s (bands at 61 k-points) to 49 s (bands at 199 k-points) on 16 vCPUs (AMD EPYC), summing to 1.7 min.", "PBEsol+U DFPT permittivity and Born charges with their ground state (10 atoms, 180 k-points, further k-points of its own for the field's response, spin-polarised): 4.2 min on 16 vCPUs (AMD EPYC).", "phonopy, phonon spectrum and thermal properties from given force constants (10 atoms): 3 s on 4 vCPUs (AMD EPYC).", "phonopy, phonon density of states from given force constants (10 atoms): 2 s on 4 vCPUs (AMD EPYC).", "phonopy, phonon dispersion from given force constants (10 atoms): 2 s on 4 vCPUs (AMD EPYC).", "Together these used 58 vCPU-hours."]}}